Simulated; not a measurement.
{"formula": "Na2Te2O7", "space_group": "Imma", "property": "Seebeck coefficient against doping and temperature", "of": {"carriers": "holes"}, "method": {"name": "Boltzmann equation at a constant relaxation time, on HSE06's bands with spin–orbit coupling, as our own script fitted them to its levels and r²SCAN's", "program": "The DFT code and BoltzTraP2 26.3.1", "known_error": "In our only tests with gaps over 1 eV in r²SCAN, on three oxides and TiCoSb, whose gaps reach 2.2 eV, it fell short of all 14 measured coefficients, typically by a third."}, "notes": ["BoltzTraP2 interpolated the bands from 101 k-points that symmetry leaves distinct, and misses further points near the edges by about 1 meV.", "Each mass is that of one parabolic band with as many holes and the same conductivity or Seebeck coefficient.", "The values without an axis are for grains of all orientations side by side.", "While one sign of carrier conducts, the coefficient depends on how the relaxation time changes with energy, and not on its length. The second set of values has scattering in proportion to the density of states, which in doped crystals missed measurements by more, nearly always falling short, and sometimes had the wrong sign.", "Doping only moves the Fermi level in the static crystal's bands, which is crude at 10²¹ per cm³. Phonon drag and polarons are left out, and whether the crystal can be so doped or so heated isn't calculated.", "The remaining notes are on the crystal's structure and ground state.", "The gap in r²SCAN is typically 20 to 30% too narrow, by our tests."], "caution": "Some of these results are doubtful; see the notes after them.", "values": {"net_doping_per_cm3": [1e+18, 1e+19, 1e+20, 1e+21], "seebeck_coefficient_microvolt_per_K": {"300 K": [748, 550, 351, 150], "600 K": [792, 593, 394, 194], "900 K": [821, 623, 424, 225]}, "seebeck_coefficient_with_scattering_by_density_of_states_microvolt_per_K": {"300 K": [731, 532, 335, 138], "600 K": [776, 577, 378, 177], "900 K": [807, 608, 410, 210]}, "seebeck_coefficient_by_axis_microvolt_per_K": {"a": {"300 K": [758, 560, 362, 165], "600 K": [809, 611, 412, 213], "900 K": [840, 642, 443, 245]}, "b": {"300 K": [749, 550, 351, 149], "600 K": [789, 591, 392, 191], "900 K": [818, 619, 421, 221]}, "c": {"300 K": [742, 544, 345, 147], "600 K": [789, 590, 392, 192], "900 K": [819, 621, 422, 224]}}, "conductivity_over_relaxation_time_1e18_per_ohm_m_s": {"300 K": [0.0057, 0.057, 0.56, 5.3], "600 K": [0.0041, 0.041, 0.4, 3.7], "900 K": [0.003, 0.03, 0.3, 2.8]}, "conductivity_over_relaxation_time_by_axis_1e18_per_ohm_m_s": {"a": {"300 K": [0.0018, 0.018, 0.18, 1.7], "600 K": [0.0015, 0.015, 0.15, 1.4], "900 K": [0.0012, 0.012, 0.12, 1.1]}, "b": {"300 K": [0.011, 0.11, 1.1, 10], "600 K": [0.0078, 0.078, 0.77, 7.1], "900 K": [0.0056, 0.056, 0.56, 5.2]}, "c": {"300 K": [0.0043, 0.043, 0.42, 3.8], "600 K": [0.003, 0.03, 0.29, 2.7], "900 K": [0.0021, 0.021, 0.21, 2.0]}}, "fermi_level_below_the_valence_band_top_eV": {"300 K": [-0.17, -0.11, -0.05, 0.02], "600 K": [-0.39, -0.27, -0.15, -0.02], "900 K": [-0.63, -0.45, -0.27, -0.08]}, "conductivity_mass_in_electron_masses": {"300 K": [5.0, 5.0, 5.0, 5.4], "600 K": [6.9, 6.9, 7.0, 7.6], "900 K": [9.5, 9.5, 9.5, 10]}, "seebeck_mass_in_electron_masses": {"300 K": [7.2, 7.2, 7.1, 6.1], "600 K": [5.0, 5.0, 5.0, 4.6], "900 K": [4.2, 4.2, 4.2, 4.0]}, "highest_power_factor_over_relaxation_time_1e10_W_per_m_K2_s": {"300 K": 12, "600 K": 14, "900 K": 14}, "doping_at_that_power_factor_per_cm3": {"300 K": 7e+20, "600 K": 1e+21, "900 K": 1e+21}, "seebeck_coefficient_at_that_power_factor_microvolt_per_K": {"300 K": 184, "600 K": 194, "900 K": 225}, "gap_of_these_bands_eV": 2.7}, "structure": {"cell": {"a": 7.251, "b": 10.124, "c": 7.46}, "sites": [["Na", "4a", 0, 0, 0], ["Na", "4c", 0.25, 0.25, 0.25], ["Te", "4b", 0, 0, 0.5], ["Te", "4d", 0.25, 0.25, 0.75], ["O", "4e", 0, 0.25, 0.8406], ["O", "8h", 0, 0.0815, 0.2816], ["O", "16j", 0.2069, 0.1208, 0.5689]], "relaxed_in": "r²SCAN", "starting_structure": "a calculated one from the Materials Project"}, "ground_state": {"method": "r²SCAN", "program": "dft", "energy_above_hull_meV_per_atom": 0, "magnetic_order": "none"}, "notes_on_the_results": {"notes": ["The bands are r²SCAN's, corrected by a fit to HSE06's own levels at 36 k-points. Near the edges the fit misses a point that is left out of it by about 2 meV, on average.", "The bands have a gap of 2.70 eV, against a gap of 1.62 eV in r²SCAN with spin–orbit coupling.", "Within 0.3 eV of their top, the valence bands have maxima at the zone-boundary point k = (0.5, 0, 0.5) (one valley), at Γ (one valley, 0.11 eV lower) and at a point near k = (0, 0.02, 0.75) (2 valleys, 0.24 eV lower). Here k is in the reciprocal axes of the conventional cell. Valleys with a barrier of under 15 meV between them count as one.", "The highest power factor is sought among the dopings of 10¹⁷ to 10²¹ per cm³ that give the coefficient the carriers' own sign, and leave the Fermi level within 0.5 eV of the gap. At 600 and 900 K it is still rising at one of those limits."]}, "run_times": {"this_property": ["r²SCAN+SOC single point with band energies, 4 runs (22 atoms, 45 k-points): from 13 s (bands at 6 k-points) to 41 s (bands at 78 k-points) on 16 vCPUs (AMD EPYC), summing to 95 s.", "Gaussian-process model of a hybrid's correction to the bands, 3 runs: 1 to 2 s each on 4 vCPUs (AMD EPYC), summing to 4 s.", "HSE06+SOC single point with band energies, 3 runs (22 atoms, 16 k-points, light settings): from 47 s (bands at 9 k-points) to 75 s (bands at 12 k-points) on 32 vCPUs (AMD EPYC), summing to 3.1 min.", "BoltzTraP2, band interpolation and Boltzmann transport (22 atoms, 11 bands, 101 irreducible k-points): 6 s on 4 vCPUs (AMD EPYC).", "BoltzTraP2, band interpolation and search for valleys (22 atoms, 11 bands, 101 irreducible k-points): 3 s on 4 vCPUs (AMD EPYC).", "Together these used 2.1 vCPU-hours."]}}